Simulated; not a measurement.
{"formula": "ZnScTe", "space_group": "R-3m", "property": "one free layer's structure and bands, and the energy to peel it off the crystal", "method": {"name": "r²SCAN+rVV10", "program": "dft", "known_error": "In our tests its exfoliation energies lay within the wide scatter of measurements for three crystals and 35% under the one measurement for a fourth, and of gapless layers only graphene has been compared, whose work function it put 0.3 eV too low."}, "notes": ["The layer's values leave out spin–orbit coupling.", "The shortest contact between the crystal's layers is Te–Te.", "The layer was relaxed with about 14 Å of vacuum between its images, keeping its symmetry, and wasn't tested for distortions or unstable vibrations. Its cell is converged to about 0.3% by its stress, with any steps made between relaxations in fixed cells.", "The space group and the ground state are the bulk crystal's, as are the sizes of the errors in the later notes, though their warnings about the method hold for the layer too."], "caution": "Some of these results are doubtful; see the notes after them.", "values": {"exfoliation_energy_meV_per_Å2": 16.4, "exfoliation_energy_meV_per_atom": 44, "exfoliation_energy_from_a_better_stacking_meV_per_Å2": 17.7, "layer_band_gap_eV": 0.0, "layer_states_at_fermi_level_per_eV_per_atom": 0.26, "layer_band_overlap_eV": 0.58, "layer_work_function_eV": 4.38, "layer_magnetic_order": "none", "layer_thickness_between_outermost_nuclei_Å": 6.03, "layer_strain_when_freed_percent": 0.0, "layer_spacing_in_the_crystal_Å": 9.41, "shortest_contact_between_layers_Å": 4.2}, "structure": {"free_layer": {"layer_group_in_its_standard_setting": "p-3m1", "cell": {"a": 4.335, "b": 4.335, "gamma": 120.0}, "columns": ["element", "x", "y", "height_Å"], "atoms": [["Zn", 0.3333, 0.6667, -0.151], ["Zn", 0.6667, 0.3333, 0.151], ["Sc", 0.0, 0.0, -1.626], ["Sc", 0.0, 0.0, 1.626], ["Te", 0.3333, 0.6667, -3.017], ["Te", 0.6667, 0.3333, 3.017]], "relaxed_in": "r²SCAN+rVV10"}, "bulk_crystal": {"cell": {"a": 4.335, "c": 28.237}, "sites": [["Zn", "6c", 0, 0, 0.1721], ["Sc", "6c", 0, 0, 0.4425], ["Te", "6c", 0, 0, 0.2736]], "relaxed_in": "r²SCAN+rVV10", "starting_structure": "a calculated one from the Alexandria database"}}, "ground_state": {"method": "r²SCAN+rVV10", "program": "dft", "energy_above_hull_meV_per_atom": 116, "magnetic_order": "none"}, "notes_on_the_results": {"notes": ["By an estimate from runs of rigid layers, the crystal would gain 1.3 meV/Å² by sliding its layers to another stacking.", "The layer's bands overlap only slightly, and the method makes gaps too narrow, so the real layer may have one."]}, "run_times": {"this_property": ["r²SCAN+rVV10 single point, 4 runs (6 atoms, 1,183 k-points): 7 to 21 s each on 16 vCPUs (AMD EPYC), summing to 49 s.", "r²SCAN+rVV10 single point, 4 runs (6 atoms, 169 k-points, cell with vacuum): from 8 s to 41 s (spin-polarised) on 4 vCPUs (Intel Xeon), summing to 1.7 min.", "r²SCAN+rVV10 relaxation in a fixed cell, 2 runs (6 atoms, 169 k-points, cell with vacuum): 7 s (5 steps) and 8 s (4 steps) on 16 vCPUs.", "r²SCAN+rVV10 single point with band energies, 2 runs (6 atoms, 169 k-points, cell with vacuum): 6 s (bands at 111 k-points) and 7 s (bands at 231 k-points) on 16 vCPUs (AMD EPYC).", "r²SCAN+rVV10 single point with band energies (6 atoms, 169 k-points, bands at 28 k-points, cell with vacuum): 12 s on 4 vCPUs (Intel Xeon).", "Together these used 28 vCPU-minutes."]}}